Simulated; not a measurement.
{"formula": "CaIn2O4", "space_group": "Fd-3m", "property": "point defect", "of": {"defect": "N on O's site"}, "method": {"name": "HSE06 supercell at one k-point, with the atoms held where r²SCAN left them after a search in PBEsol, and corrected for its size", "program": "VASP 6.6.1, with our DFT code for the band gap and the permittivities, and pydefect 0.10.1 for the correction", "known_error": "Only two deep acceptors' levels were checked, which were 0.06 and 0.13 eV deeper than measured."}, "notes": ["The remaining notes are on the crystal's structure and ground state.", "The gap in r²SCAN is typically 20 to 30% too narrow, by our tests."], "caution": "Some of these results are doubtful; see the notes after them.", "structure": {"origin_choice": 2, "cell": {"a": 9.28}, "sites": [["Ca", "8a", 0.125, 0.125, 0.125], ["In", "16d", 0.5, 0.5, 0.5], ["O", "32e", 0.264, 0.264, 0.264]], "relaxed_in": "r²SCAN", "starting_structure": "a calculated one from the Materials Project"}, "values": {"host_band_gap_eV": 3.56, "stable_charges": [3, 1, 0, -1], "transition_levels": [{"charges": "+3/+1", "above_valence_band_eV": 0.35, "below_conduction_band_eV": 3.21}, {"charges": "+1/0", "above_valence_band_eV": 0.96, "below_conduction_band_eV": 2.6}, {"charges": "0/-1", "above_valence_band_eV": 2.15, "below_conduction_band_eV": 1.41}]}, "ground_state": {"method": "r²SCAN", "program": "our DFT code", "energy_above_hull_meV_per_atom": 16, "magnetic_order": "none"}, "notes_on_the_results": {"notes": ["Charges from +3 to −1 were calculated, in a supercell of 84 atoms whose images lie 11.4 Å apart. There, at one mean-value k-point, away from Γ, VASP relaxed 19 defect structures with PBEsol, and then, with r²SCAN, the best at each charge that the defect held. A relaxation stops, often at its first step in the second functional, once it is predicted to gain under 4 meV more in the first or 8 meV in the second, and that gain is counted. One that runs out of steps may have up to 50 meV left. The size correction (after Kumagai and Oba) uses a static permittivity of 9.3.", "VASP then ran HSE06 on five of the defect's structures and on the perfect cell, with the atoms held. Those are the states that were stable in r²SCAN or might become so, and the hybrid hasn't tested any other charge. The valence-band top is the perfect cell's highest level, moved by r²SCAN's step from its k-point to the true top, and the gap of 3.6 eV is HSE06's by our DFT code.", "As the Fermi level rises through the gap, the defect's charge goes from +3 to +1, then 0, then −1. (+3/+1) lies 0.35 eV above the valence-band top and 3.21 eV below the conduction-band bottom. It takes more than one electron at once (negative U), and there the charge +2 lies 0.61 eV higher. (+1/0) lies 0.96 eV above the valence-band top and 2.60 eV below the conduction-band bottom. (0/−1) lies 2.15 eV above the valence-band top and 1.41 eV below the conduction-band bottom.", "Counting from the valence-band top, the study from r²SCAN's energies, in the same gap, has (+3/+2) at 0.04 eV; (+2/+1) at 0.28 eV; (+1/0) at 1.02 eV; (0/−1) at 2.19 eV.", "At a charge of −1, it has 3 In at 2.16 Å and 1 Ca at 2.25 Å, where O had 3 In at 2.20 Å and 1 Ca at 2.23 Å. At a charge of 0, with one unpaired electron and 73% of the atoms' spin on one N, it has 3 In at 2.20 Å and 1 Ca at 2.31 Å, where O had 3 In at 2.20 Å and 1 Ca at 2.23 Å. At a charge of +1, with two unpaired electrons and 71% of the atoms' spin on one N, it has 3 In at 2.35 Å and 1 Ca at 2.38 Å, where O had 3 In at 2.20 Å and 1 Ca at 2.23 Å. At a charge of +3, it has 1 O at 1.26 Å and 2 In at 2.13 to 2.21 Å, where O had 3 In at 2.20 Å and 1 Ca at 2.23 Å (of which 1 Ca is now 4.00 Å away and 1 In is now 3.49 Å away), and lies 2.0 Å off the site.", "Each charge's spin was chosen at a k-point that splits degenerate levels, and in PBEsol unless another came close there, so a higher one may be the true one. At a charge of +3 it has moved so far that it is really an interstitial beside a vacancy. Only the nearest neighbours are listed, so longer bonds may be left out.", "In r²SCAN another spin lay about as low at a charge of +2. The hybrid wasn't run with that spin, so such a charge may be more stable than it seems here.", "In the study in r²SCAN, the last hole at a charge of +3 is bound hardly more deeply, if at all, than one that traps itself in the perfect crystal, which gains 0.28 eV with its self-interaction avoided. So it may belong or pass to the host, and that charge may not be stable. HSE06 often makes so wide a gap too narrow, by a few tenths of an eV or, in the widest, by over 2 eV, so levels may lie further from one edge or both than is given, and one just inside the true gap may be missed.", "The remaining notes are on the crystal's structure and ground state.", "The crystal lies 16 meV per atom above another structure of this formula, one built by analogy with a form of SrIn₂O₄, in space group Pnma."]}, "run_times": {"this_property": ["Our DFT code, r²SCAN single point (14 atoms, 4×4×4 k-mesh): 6 s on 4 vCPUs (Intel Xeon).", "Our DFT code, HSE06 single point with band energies (14 atoms, 4×4×4 k-mesh, bands at 1 k-point): 21 s on 16 vCPUs (Intel Xeon).", "Our DFT code, r²SCAN single point with band energies (14 atoms, 5×5×5 k-mesh, bands at 4 k-points): 4 s on 4 vCPUs (Intel Xeon 6975P-C).", "Our DFT code, r²SCAN DFPT Γ-point phonons, permittivity and Born charges with their ground state (14 atoms, 4×4×4 k-mesh, further k-points of its own for the field's response): 55 s on 4 vCPUs (Intel Xeon 6975P-C).", "pydefect, finite-size charge corrections, 26 runs: 2 to 3 s each on 4 vCPUs (AMD EPYC), summing to 72 s.", "Its runs, timed or not, include those on the perfect crystal, and the semilocal search for the defect's structures."]}}